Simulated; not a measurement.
{"formula": "C16H6Cl14Si2", "space_group": "P-1", "property": "orbital make-up of the electronic states", "method": {"name": "r²SCAN+rVV10, with Löwdin's projections of the states", "program": "our DFT code", "known_error": "In our tests on 61 crystals, our DFT code and VASP agreed within 0.05 eV on a centre and 1 point on a share nine times in ten, but another choice of orbitals often changes a share by 10 to 60% of itself, and typically moves a centre by 0.1 eV, or by 0.3 for an early metal's d and 0.7 for a metal's p."}, "notes": ["Our DFT code projects the states on free atoms' orbitals, made orthogonal by Löwdin's method, and our own script averages over energy, so counts and shares are approximate.", "A shell's centre is the mean energy of the middle 80% of its filled states, over all its element's atoms, and its marks are the means around their 10% and 90% points. Its count includes its share of the bonds, so a formally empty shell has one too.", "Energies are from the valence-band top, and states are counted down to −12 eV, or −17 for Si 3p, C 2p and Cl 3p. A shell may have gaps between its marks, so its centre is a mean and needn't be a level. Weight in a distant band can pull a mark far out, and the centre too.", "The shares of the highest filled and the lowest empty state are means over any states that are degenerate with them. Those within 0.3 eV can differ, since a flatter band nearby can outweigh that state.", "The rest of the states lies in shells that aren't named, such as most elements' outer s, or in no orbital, as between the atoms.", "The remaining notes are on the crystal's structure and ground state.", "In a crystal of molecules, the gap in r²SCAN+rVV10 was typically 35 to 45% narrower than by G₀W₀ in our tests."], "structure": {"cell": {"a": 8.617, "b": 12.001, "c": 13.23, "alpha": 81.29, "beta": 83.95, "gamma": 76.75}, "sites": [["Si", "2i", 0.0592, 0.271, 0.0319], ["Si", "2i", 0.1097, 0.7626, 0.2939], ["C", "2i", 0.0401, 0.3047, 0.7533], ["C", "2i", 0.1185, 0.5638, 0.663], ["C", "2i", 0.1493, 0.2123, 0.8264], ["C", "2i", 0.1569, 0.3474, 0.6645], ["C", "2i", 0.1676, 0.6613, 0.6828], ["C", "2i", 0.1992, 0.2618, 0.916], ["C", "2i", 0.2126, 0.4529, 0.6847], ["C", "2i", 0.2902, 0.1692, 0.7541], ["C", "2i", 0.2921, 0.2433, 0.6628], ["C", "2i", 0.3097, 0.648, 0.7303], ["C", "2i", 0.3568, 0.4418, 0.7276], ["C", "2i", 0.4034, 0.537, 0.752], ["C", "2i", 0.408, 0.0694, 0.7692], ["C", "2i", 0.4103, 0.2186, 0.5851], ["C", "2i", 0.4747, 0.8849, 0.4027], ["C", "2i", 0.4744, 0.9589, 0.3098], ["H", "2i", 0.0282, 0.6237, 0.2071], ["H", "2i", 0.0927, 0.1403, 0.8585], ["H", "2i", 0.1011, 0.3693, 0.5915], ["H", "2i", 0.2249, 0.3473, 0.8908], ["H", "2i", 0.3099, 0.2062, 0.9443], ["H", "2i", 0.4344, 0.3576, 0.7443], ["Cl", "2i", 0.0031, 0.0923, 0.6437], ["Cl", "2i", 0.0167, 0.1118, 0.0854], ["Cl", "2i", 0.0531, 0.7961, 0.6509], ["Cl", "2i", 0.0636, 0.4182, 0.3864], ["Cl", "2i", 0.1549, 0.6169, 0.9934], ["Cl", "2i", 0.1641, 0.3288, 0.1385], ["Cl", "2i", 0.2435, 0.6547, 0.4018], ["Cl", "2i", 0.2595, 0.8097, 0.1726], ["Cl", "2i", 0.3301, 0.0827, 0.2933], ["Cl", "2i", 0.3361, 0.9211, 0.5012], ["Cl", "2i", 0.3655, 0.7643, 0.7635], ["Cl", "2i", 0.4073, 0.9815, 0.885], ["Cl", "2i", 0.4148, 0.3151, 0.4752], ["Cl", "2i", 0.4226, 0.4841, 0.1878]], "relaxed_in": "r²SCAN+rVV10", "starting_structure": "a measured one from the Crystallography Open Database"}, "values": {"filled_shells": {"Si 3p": {"electrons_per_atom": 1.9, "centre_eV": null, "lower_mark_eV": null, "upper_mark_eV": -3.3}, "C 2p": {"electrons_per_atom": 3.0, "centre_eV": null, "lower_mark_eV": null, "upper_mark_eV": -1.1}, "H 1s": {"electrons_per_atom": 0.7, "centre_eV": -5.41, "lower_mark_eV": -10.0, "upper_mark_eV": -2.5}, "Cl 3p": {"electrons_per_atom": 5.2, "centre_eV": -3.08, "lower_mark_eV": -6.2, "upper_mark_eV": -1.4}}, "shares_within_0.3_eV_of_the_valence_band_top_percent": {"C 2p": 58, "Cl 3p": 40, "H 1s": 1, "the rest": 1}, "shares_within_0.3_eV_of_the_conduction_band_bottom_percent": {"C 2p": 77, "Cl 3p": 10, "H 1s": 1, "Si 3p": 1, "the rest": 11}, "shares_of_the_highest_filled_state_percent": {"C 2p": 56, "Cl 3p": 43, "H 1s": 1, "the rest": 1}, "shares_of_the_lowest_empty_state_percent": {"C 2p": 73, "Cl 3p": 11, "H 1s": 2, "Si 3p": 1, "the rest": 13}}, "ground_state": {"method": "r²SCAN+rVV10", "program": "our DFT code", "energy_above_hull_meV_per_atom": 230, "magnetic_order": "none"}, "notes_on_the_results": {"notes": ["Part of Si 3p lies far down, among the s bands, which pull its lower mark down to −15.7 eV, and can pull its centre too, which comes out at −8.16 eV, so neither is given as a value.", "Part of C 2p lies far down, among the s bands, which pull its lower mark down to −12.5 eV, and can pull its centre too, which comes out at −5.71 eV, so neither is given as a value."]}, "run_times": {"this_property": ["Our DFT code, r²SCAN+rVV10 single point with density of states (76 atoms, 3×3×3 k-mesh, 175-point k-mesh for the density of states): 10 min on 16 vCPUs (Intel Xeon)."]}}